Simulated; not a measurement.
{"formula": "K2SrCr2O8", "space_group": "R-3m", "property": "Seebeck coefficient against doping and temperature", "of": {"carriers": "holes"}, "method": {"name": "Boltzmann equation at a constant relaxation time, on r²SCAN's bands with spin–orbit coupling", "program": "The DFT code and BoltzTraP2 26.3.1", "known_error": "In our only tests with gaps over 1 eV in r²SCAN, on three oxides and TiCoSb, whose gaps reach 2.2 eV, it fell short of all 14 measured coefficients, typically by a third."}, "notes": ["BoltzTraP2 interpolated the bands from 55 k-points that symmetry leaves distinct, and misses further points near the edges by about 1 meV.", "Each mass is that of one parabolic band with as many holes and the same conductivity or Seebeck coefficient.", "While one sign of carrier conducts, the coefficient depends on how the relaxation time changes with energy, and not on its length. The second set of values has scattering in proportion to the density of states, which in doped crystals missed measurements by more, nearly always falling short, and sometimes had the wrong sign.", "Doping only moves the Fermi level in the static crystal's bands, which is crude at 10²¹ per cm³. Phonon drag and polarons are left out, and whether the crystal can be so doped or so heated isn't calculated.", "The remaining notes are on the crystal's structure and ground state.", "In a chromate or an alkali metal's vanadate, the gap in r²SCAN can be too wide, as four were by 15 to 23% in our tests."], "caution": "Some of these results are doubtful; see the notes after them.", "structure": {"cell": {"a": 5.641, "c": 21.059}, "sites": [["K", "6c", 0, 0, 0.1986], ["Sr", "3a", 0, 0, 0], ["Cr", "6c", 0, 0, 0.4011], ["O", "6c", 0, 0, 0.3238], ["O", "18h", 0.1591, 0.8409, 0.5735]], "relaxed_in": "r²SCAN", "starting_structure": "a calculated one from the Materials Cloud three-dimensional crystals database, as copied in the data set Massive Atomic Diversity"}, "values": {"net_doping_per_cm3": [1e+18, 1e+19, 1e+20, 1e+21], "seebeck_coefficient_microvolt_per_K": {"300 K": [670, 472, 276, 108], "600 K": [765, 567, 370, 184], "900 K": [823, 625, 427, 234]}, "seebeck_coefficient_with_scattering_by_density_of_states_microvolt_per_K": {"300 K": [622, 424, 228, 49], "600 K": [700, 502, 304, 113], "900 K": [756, 558, 360, 166]}, "seebeck_coefficient_by_axis_microvolt_per_K": {"a": {"300 K": [670, 472, 276, 107], "600 K": [762, 564, 367, 180], "900 K": [818, 620, 422, 229]}, "c": {"300 K": [656, 459, 274, 214], "600 K": [904, 706, 511, 328], "900 K": [941, 742, 544, 345]}}, "conductivity_over_relaxation_time_1e18_per_ohm_m_s": {"300 K": [0.0091, 0.091, 0.89, 7.7], "600 K": [0.0065, 0.065, 0.64, 5.7], "900 K": [0.0044, 0.044, 0.44, 4.0]}, "conductivity_over_relaxation_time_by_axis_1e18_per_ohm_m_s": {"a": {"300 K": [0.013, 0.13, 1.3, 11], "600 K": [0.0095, 0.095, 0.94, 8.2], "900 K": [0.0063, 0.063, 0.63, 5.7]}, "c": {"300 K": [0.00032, 0.0032, 0.029, 0.25], "600 K": [0.00042, 0.0042, 0.042, 0.47], "900 K": [0.00053, 0.0053, 0.053, 0.56]}}, "fermi_level_below_the_valence_band_top_eV": {"300 K": [-0.14, -0.08, -0.02, 0.07], "600 K": [-0.35, -0.23, -0.11, 0.03], "900 K": [-0.58, -0.41, -0.23, -0.04]}, "conductivity_mass_in_electron_masses": {"300 K": [3.1, 3.1, 3.2, 3.7], "600 K": [4.3, 4.3, 4.4, 5.0], "900 K": [6.4, 6.4, 6.5, 7.1]}, "seebeck_mass_in_electron_masses": {"300 K": [3.9, 3.9, 3.9, 4.0], "600 K": [4.1, 4.1, 4.1, 4.2], "900 K": [4.3, 4.3, 4.3, 4.3]}, "highest_power_factor_over_relaxation_time_1e10_W_per_m_K2_s": {"300 K": 9.5, "600 K": 19, "900 K": 22}, "doping_at_that_power_factor_per_cm3": {"300 K": 5e+20, "600 K": 1e+21, "900 K": 1e+21}, "seebeck_coefficient_at_that_power_factor_microvolt_per_K": {"300 K": 151, "600 K": 184, "900 K": 234}, "gap_of_these_bands_eV": 3.14}, "ground_state": {"method": "r²SCAN", "program": "dft", "energy_above_hull_meV_per_atom": 0, "magnetic_order": "none"}, "notes_on_the_results": {"notes": ["The bands have a gap of 3.14 eV, against a gap of 3.14 eV without spin–orbit coupling.", "Within 0.3 eV of their top, the valence bands have maxima at Γ (one valley), at the zone-boundary point k = (0, 0, 1.5) (one valley, 0.07 eV lower), at the zone-boundary point k = (0, 0, 1.5) (one valley, 0.20 eV lower), at the zone-boundary point k = (0, 0, 1.5) (one valley, 0.22 eV lower) and further off at other points. Here k is in the reciprocal axes of the conventional cell. Valleys with a barrier of under 15 meV between them count as one.", "The values without an axis are for grains of all orientations side by side. It can conduct under 5% as well along c as it does at best, so the coefficient there is of little use.", "The highest power factor is sought among the dopings of 10¹⁷ to 10²¹ per cm³ that give the coefficient the carriers' own sign, and leave the Fermi level within 0.5 eV of the gap. At 600 and 900 K it is still rising at one of those limits."]}, "run_times": {"this_property": ["r²SCAN+SOC single point with band energies, 2 runs (13 atoms, 4×4×4 k-mesh): 11 s (bands at 28 k-points) and 11 s (bands at 67 k-points) on 16 vCPUs (AMD EPYC).", "BoltzTraP2, band interpolation and Boltzmann transport (13 atoms, 12 bands, 55 irreducible k-points): 5 s on 4 vCPUs (AMD EPYC).", "BoltzTraP2, band interpolation and search for valleys (13 atoms, 12 bands, 55 irreducible k-points): 2 s on 4 vCPUs (AMD EPYC).", "Together these used 6.3 vCPU-minutes."]}}